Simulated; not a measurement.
{"formula": "CoSn3", "space_group": "Cmce", "property": "dilute substitutional solute", "of": {"solute": "Hf"}, "method": {"name": "r²SCAN supercell, relaxed in a fixed cell and corrected for its strain", "program": "dft", "known_error": "In pure non-magnetic metals, plain r²SCAN missed 22 measured heats of solution by 0.13 eV on average and up to 0.5, 32 changes of volume by 0.6 Å³ and up to 3.8, with transition metals' the worst, and 18 bindings with a vacancy by 0.07 eV and up to 0.2, and all three heats at saturation were 0.3 to 0.7 eV too high; no compound was checked; no magnet was checked in this functional."}, "notes": ["One atom of Hf took the place of one of Sn or Co in an antiferromagnetic supercell of 64 atoms that repeats every 8.9 Å, and the atoms were relaxed in the fixed cell. Each of three unlike sites was calculated.", "An element's sites are numbered in the order in which the structure lists them.", "The values leave out spin–orbit coupling.", "The remaining notes are on the crystal's structure and ground state.", "r²SCAN puts the magnetic metals Cr, Fe and Co too low in energy beside many of their compounds, so one that has been made can seem unstable, most of all where that element is among its competing phases. r²SCAN puts grey tin, the reference for Sn, about 0.1 eV per atom too far below white tin, the metal (against the real difference in Mehl et al., arXiv:2010.07168). So a metal's formation energy can be about 0.1 eV too high for each Sn atom, as our fit to measured intermetallics also finds, with a wide scatter. That changes its energy above the hull only where elemental Sn is a competing phase.", "r²SCAN can give a metal moments that are too large, or that the real one lacks, and can choose the wrong order."], "caution": "Some of these results are doubtful; see the notes after them.", "structure": {"cell": {"a": 17.213, "b": 6.259, "c": 6.277}, "sites": [["Co", "8d", 0.0789, 0, 0], ["Sn", "8f", 0, 0.162, 0.3386], ["Sn", "16g", 0.1652, 0.2036, 0.7046]], "relaxed_in": "r²SCAN", "starting_structure": "a calculated one from the Materials Project"}, "values": {"replaces": "Sn", "site": ["Sn", "8f", 0, 0.162, 0.3386], "heat_of_solution_from_its_element_eV": -0.99, "chemical_potential_of_the_replaced_atom_for_that_heat_from_its_element_eV": 0.0, "heat_of_solution_at_saturation_eV": 0.57, "change_of_volume_Å3_per_solute_atom": -7.1}, "ground_state": {"method": "r²SCAN", "program": "dft", "energy_above_hull_meV_per_atom": 92, "magnetic_order": "antiferromagnetic"}, "notes_on_the_results": {"notes": ["Its heat of solution on Sn1 is −0.99 eV, counted from hcp Hf (space group P6_3/mmc), so dissolving it gives off heat. By these energies the host lies above a mixture of other phases, and so can't grow in equilibrium. The conditions that those would set stand in for its growth, with a chemical potential, counted from the element at 0 K, of 0.00 eV for Sn. The heat would be −0.42 eV on Sn2 and 0.32 eV on Co. At saturation the heat on Sn1 is 0.57 eV, with chemical potentials, counted from the elements at 0 K, of −1.56 eV for Hf and 0.00 eV for Sn, in equilibrium with elemental Co, elemental Sn and solid Co₂HfSn from the Materials Project. The higher the heat at saturation, the less dissolves. The host lies 92 meV per atom above its competing phases of other formulas, and is taken as level with them for the chemical potentials, which is a convention: setting them by the host and some of those phases could move a heat by many times that much.", "With the Hf on Sn1, relaxing moves the nearest atoms: 4 Co by 0.03 Å outwards; 3 Sn by between 0.12 Å inwards and 0.03 Å outwards. The Hf ends 0.27 Å off the site, and as nearest neighbours has 4 Co at 2.68 Å and 5 Sn at 3.01 to 3.07 Å. By the cell's stress and the host's bulk modulus, each atom of Hf would shrink the crystal by 7.1 Å³, or 34% of a mean atom's volume. The Hf has next to no moment.", "On Sn2 the Hf would change the volume by −6.9 Å³, and has 2 Co at 2.59 Å and 6 Sn at 2.98 to 3.20 Å.", "With the Hf on Co, a check fails. It changes the moments of atoms over 5.1 Å away by up to 0.3 μB, so the supercell has left the crystal's magnetic state. That bears only on a much dearer site's figure.", "No site between the atoms was calculated. Each cell was relaxed again after the Hf had been pushed 0.3 Å off its place, so that no symmetry could hold it. That gained no more than 0.02 eV. A lower form may still have been missed. Zero-point motion and the entropy of vibrations are left out."]}, "run_times": {"this_property": ["Choice of a supercell: 3 s on 16 vCPUs (AMD EPYC).", "r²SCAN single point (32 atoms, 200 k-points, spin-polarised): 81 s on 16 vCPUs (AMD EPYC).", "r²SCAN single point, 6 runs (spin-polarised): from 84 s (32 atoms, 200 k-points) to 12 min (64 atoms, 100 k-points) on 16 vCPUs (AMD EPYC), summing to 47 min.", "r²SCAN single point, 2 runs (64 atoms, 100 k-points, spin-polarised): 9.0 to 10 min each on 32 vCPUs (AMD EPYC).", "r²SCAN relaxation in a fixed cell, 9 runs (64 atoms, 16 k-points, spin-polarised): from 4.3 min (5 steps) to 6.4 min (7 steps) on 16 vCPUs (AMD EPYC), summing to 48 min.", "Together these used 36 vCPU-hours.", "Its runs, timed or not, include those on the perfect crystal, but not any shared ones behind its elements' energies and its competing phases."]}}